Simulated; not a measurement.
{"formula": "Ba2IrSi", "space_group": "R3m", "property": "Bader charges", "method": {"name": "r²SCAN+rVV10, with Bader's analysis of the density", "program": "our DFT code", "known_error": "In our tests on over 100 crystals, our DFT code's and VASP's mean charges of an element differed by 0.01 e in the median, and by about 0.3 e at most, in perchlorates, where our DFT code's match a calculation with all the electrons."}, "notes": ["Sites are numbered by element in the order of the structure's list, and are given only where an element's atoms differ by 0.05 e or more.", "A Bader charge is not an oxidation state: in a salt it's usually smaller, and in an alloy it also counts how the atoms share the space.", "Our own script averages the atoms' charges, and gives any maximum of the density on a bond between two like atoms of a non-metal or metalloid to those atoms.", "Electrons between the atoms, as in an electride, count as an atom's unless the density has a maximum there.", "The values leave out spin–orbit coupling."], "structure": {"cell": {"a": 4.207, "c": 27.007}, "sites": [["Ba", "3a", 0, 0, 0], ["Ba", "3a", 0, 0, 0.1677], ["Ir", "3a", 0, 0, 0.4171], ["Si", "3a", 0, 0, 0.7505]], "relaxed_in": "r²SCAN+rVV10", "starting_structure": "a calculated one from the Alexandria database"}, "values": {"mean_charges_e": {"Ba": 0.8, "Ir": -1.83, "Si": 0.22}, "charges_of_unlike_sites_e": {"Ba1": 0.73, "Ba2": 0.87}, "mean_basin_volumes_Å3": {"Ba": 44.8, "Ir": 30.1, "Si": 18.3}}, "ground_state": {"method": "r²SCAN+rVV10", "program": "our DFT code", "energy_above_hull_meV_per_atom": 79, "magnetic_order": "none"}, "run_times": {"this_property": ["Our DFT code, r²SCAN+rVV10 single point with Bader charges (4 atoms, 2,000 k-points): 9 s on 16 vCPUs (AMD EPYC)."]}}